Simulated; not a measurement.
{"formula": "MgCu2Au6", "space_group": "C2/m", "property": "optical response and colour of a metal", "method": {"name": "r²SCAN", "program": "dft", "known_error": "In our tests on 21 metals, its reflectance near 633 nm missed the measured one by 4 percentage points in the median, but by 19 to 28 in copper, TiN and AuAl₂, and in an earlier test by 38 in VN."}, "notes": ["The spectrum is that of independent particles, without local fields or spin–orbit coupling. The free electrons' damping isn't calculated, but taken as 0.1 eV. The transitions between bands are smeared by 0.1 eV, and their lifetimes, which would smooth peaks and dips, are left out.", "A reflectance is a flat surface's at normal incidence, and the colour is that of its mirror reflection in daylight. They and ε are means over polarisations. The film is free-standing and has that mean ε, and the sunlight is AM1.5G. The sphere is far smaller than the wavelength, and a value for a range is a mean over photon energy.", "r²SCAN puts the filled d bands of Cu and Au too high, so any transitions from them begin too low, in a true metal by some tenths of an eV.", "The lowest plasmon is taken as the first energy at which ε₁ rises through zero with an ε₂ under 2, or under 5 if that zero is sharp."], "structure": {"cell": {"a": 8.779, "b": 4.084, "c": 8.421, "beta": 105.46}, "sites": [["Mg", "2a", 0, 0, 0], ["Cu", "4i", 0.3242, 0, 0.7694], ["Au", "4i", 0.0016, 0, 0.3185], ["Au", "4i", 0.3333, 0, 0.4435], ["Au", "4i", 0.337, 0, 0.1014]], "relaxed_in": "r²SCAN", "starting_structure": "a calculated one from the Alexandria database"}, "values": {"unscreened_plasma_energy_of_free_electrons_eV": 7.11, "least_unscreened_plasma_energy_over_polarisations_eV": 6.34, "polarisation_of_plasmon_and_onset": "in the direction in which the crystal conducts best", "lowest_plasmon_eV": null, "interband_onset_eV": null, "reflectance_percent": {"450 nm": 51, "550 nm": 62, "633 nm": 81, "650 nm": 84}, "permittivity_at_633_nm": {"ε1": -12, "ε2": 5.4}, "interband_ε2": {"0.5 eV": 105, "0.75 eV": 63, "1 eV": 32, "1.25 eV": 15, "1.5 eV": 7.8, "2 eV": 4.9, "3 eV": 8.3, "5 eV": 5.0}, "plasmonic_quality_−ε1/ε2_at_633_nm": 2.3, "colour_CIELAB": {"L*": 84, "a*": 8, "b*": 13, "C*": 16}, "sunlight_absorbed_by_an_opaque_piece_percent": 22, "daylight_through_a_10_nm_film_percent": 46, "width_of_hyperbolic_range_eV": 0.0, "absorption_of_a_small_sphere_in_water_um2_per_um3": {"400 to 700 nm": 27, "700 to 1350 nm": 1.5}, "mean_interband_ε2_from_800_to_2500_nm": 39}, "ground_state": {"method": "r²SCAN", "program": "dft", "energy_above_hull_meV_per_atom": 43, "magnetic_order": "none"}, "notes_on_the_results": {"notes": ["The free electrons' plasma energy is 7.11 eV (7.5 perpendicular to the bc plane, 7.4 along b and 6.3 along c). The plasmon is given for light polarised in the direction in which the crystal conducts best. That polarisation's ε₁ first rises through zero at 6.76 eV, but with an ε₂ of 3.8 that is too damped to count as a plasmon. With such a loss a zero counts only if its width is under a fifth of its energy, and this one's width is more than that energy. That polarisation has no plasmon up to 22 eV.", "Up to 8 eV, the mean ε₂ of the transitions between bands has a local peak of 8.8 at 2.8 eV. For light polarised in the direction in which the crystal conducts best, the ε₂ of the transitions between bands is already over 1 at 0.3 eV, the lowest energy that is looked at, so no onset is given.", "At 633 nm, depending on the polarisation, the reflectance runs from 79 to 83%, a contrast of 4 points.", "The absorption of a small sphere of it in water has no strong, clear peak between 0.5 and 5 eV, but rises to 85 μm² per μm³ by 5 eV. The sphere's plasmon needs ε₁ near −3.5 and a small ε₂.", "From 6.08 eV to 6.77 eV, ε₁ is negative for one polarisation and positive for another, and that is the widest of several such stretches. But to count as hyperbolic it has to be larger in size than ε₂ in both, and no such range is 0.05 eV wide. Within that stretch it comes nearest at 6.65 eV, where ε is −0.08 + 3.7i at 37° from a and 0.08 + 3.9i at 21° from c."]}, "run_times": {"this_property": ["r²SCAN single point with independent-particle optics (9 atoms, 480 k-points, 240-point k-mesh for the optics, 127 bands, k·p interpolation between the k-points): 60 s on 16 vCPUs (AMD EPYC)."]}}